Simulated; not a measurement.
{"formula": "CuInZrTeSe2", "space_group": "Cmcm", "property": "band gap", "method": {"name": "HSE06, without phonons or spin–orbit coupling, but for the values that name the coupling", "program": "dft", "known_error": "In our tests on nine compounds of Cu with an early transition metal, HSE06 was usually too wide, by 0.3 eV on average, and in two such oxides of Ag it was within 0.25."}, "notes": ["HSE06's band edges were sought on its k-mesh, at points where the ground state's bands lie at or near their edges, and where its own levels pointed to a narrower gap. So a place that symmetry doesn't fix is usually taken from those bands, and is only rough.", "The change that spin–orbit coupling makes to the gap is from HSE06 made self-consistent with it.", "Coordinates of k are in the reciprocal axes of the conventional cell.", "The remaining notes are on the crystal's structure and ground state.", "r²SCAN+rVV10 puts Cu's and Ag's filled d levels too high, so such a compound's gap is typically 0.6 to 1.1 eV too narrow, and can close."], "caution": "Some of these results are doubtful; see the notes after them.", "values": {"band_gap_eV": 0.31, "gap_type": "indirect", "valence_top_at": "zone-boundary point k = (0, 1, 0)", "conduction_bottom_at": "near k = (0.41, 1, 0)", "least_direct_gap_eV": 0.45, "least_direct_gap_at": "zone-boundary point k = (0, 1, 0)", "band_gap_with_spin_orbit_eV": 0.2, "least_direct_gap_with_spin_orbit_eV": 0.35}, "structure": {"cell": {"a": 3.884, "b": 14.663, "c": 10.498}, "sites": [["Cu", "4c", 0, 0.4676, 0.25], ["In", "4c", 0, 0.7722, 0.25], ["Zr", "4a", 0, 0, 0], ["Te", "4c", 0, 0.0849, 0.25], ["Se", "8f", 0, 0.3765, 0.0589]], "relaxed_in": "r²SCAN+rVV10", "starting_structure": "a calculated one from the Open Quantum Materials Database"}, "ground_state": {"method": "r²SCAN+rVV10", "program": "dft", "energy_above_hull_meV_per_atom": 109, "band_gap_eV": 0.0, "band_gap_with_spin_orbit_eV": 0.0, "magnetic_order": "none"}, "notes_on_the_results": {"notes": ["In so narrow a gap the coupling may have inverted the bands, which this calculation doesn't check.", "The remaining notes are on the crystal's structure and ground state.", "Spin–orbit coupling takes the ground state's density of states at the Fermi level from 0.03 to 0.05 per eV per atom."]}, "run_times": {"this_property": ["HSE06 single point with band energies, 10 runs (12 atoms): from 24 s (20 k-points, bands at 9 k-points) to 55 s (81 k-points, bands at 5 k-points) on 16 vCPUs (AMD EPYC), summing to 6.0 min.", "HSE06 single point, 3 runs (12 atoms): from 15 s (20 k-points) to 39 s (81 k-points) on 16 vCPUs (AMD EPYC), summing to 82 s.", "HSE06+SOC single point with band energies, 4 runs (12 atoms, 48 k-points): from 3.0 min (bands at 1 k-point) to 4.3 min (bands at 7 k-points) on 32 vCPUs (AMD EPYC), summing to 15 min.", "Together these used 10 vCPU-hours."]}}